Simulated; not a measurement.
{"series": "Hf(N(CH3)2)2(Cp)* → Hf(N(CH3)2)2* + (Cp)* (Cp is cyclopentadienyl, C5H5), on the clean faces of conductors", "what_changes": "the face", "about": "These values are gathered from the members' own records, and the series may have further members that aren't given here. A pair of members is compared in the methods that have both. The methods disagree on it if two put it in opposite orders, each by more than any stated margin, and it's otherwise too close to tell if one is within that margin. Signs are counted likewise. A percentage is null where the mean size is within the margin. Agreement between methods doesn't show that they're right.", "quantities": [{"quantity": "the reaction's energy, in eV", "methods_and_checks": ["Plane-wave PAW DFT. rev-vdW-DF2 made the structures and vibrations, from starts that learned potentials proposed, and r²SCAN+rVV10, optB88-vdW and RPBE are single points on those structures. optB88-vdW is close kin to rev-vdW-DF2, so their agreement shows little, and RPBE has no dispersion, so it binds large fragments too weakly. A star marks what is adsorbed. Each fragment is alone in its cell on a clean face, where a film that grows is crowded and rough. Energies are electronic, with no zero-point energy unless they say so. Against 9 binding energies of H, O and small molecules on Ru, Rh and Ir, derived from measurements, the mean absolute error was 0.33 eV (29% of the mean size) in rev-vdW-DF2, 0.49 (43%) in r²SCAN+rVV10, 0.33 (29%) in optB88-vdW and 0.29 (25%) in RPBE. In rev-vdW-DF2, all of them were too strong. RPBE's error is mostly that of NH₃ and two alkanes, which it binds too weakly or not at all. In rev-vdW-DF2, 7 differences between them of over 0.2 eV (0.61 on average) were 25% off, and 100% had the right sign. So rev-vdW-DF2 missed our pass mark (0.2 eV and 25%, with differences under 50% off and 85% right in sign). Trends between faces are barely tested. No measured case had a halogen, a precursor or a large ligand, or was on Mo or a compound. In all 26 whole reactions that were checked against tabulated enthalpies (of metal halides, carbonyls and RuO₄), all four methods put the way from the gaseous precursor to the film too far uphill, by a mean 1.6 to 1.9 eV a molecule (47% to 57% of the mean size). Their spread doesn't show this error, and how it's shared among the steps is unknown."], "members": [{"member": "HfN(100)", "rev-vdW-DF2": 0.15, "r²SCAN+rVV10": 0.06, "optB88-vdW": 0.07, "RPBE": 0.19}, {"member": "HfSi(210)", "rev-vdW-DF2": 0.79, "r²SCAN+rVV10": 0.99, "optB88-vdW": 0.84, "RPBE": 0.62}], "agreement": {"margin": 0.05, "all methods but RPBE": {"on_each_member's_sign": {"agree": 2, "disagree": 0}, "on_each_pair's_order": {"agree": 1, "disagree": 0}}, "all methods": {"on_each_member's_sign": {"agree": 2, "disagree": 0}, "on_each_pair's_order": {"agree": 1, "disagree": 0}}, "r²SCAN+rVV10 against rev-vdW-DF2": {"on_each_member's_sign": {"agree": 2, "disagree": 0}, "on_each_pair's_order": {"agree": 1, "disagree": 0}, "mean_difference": 0.055, "mean_absolute_difference_as_percent_of_the_mean_size": 30.9, "mean_absolute_difference_in_changes_between_members_as_percent_of_their_mean_size": 45.3}, "optB88-vdW against rev-vdW-DF2": {"on_each_member's_sign": {"agree": 2, "disagree": 0}, "on_each_pair's_order": {"agree": 1, "disagree": 0}, "mean_difference": -0.015, "mean_absolute_difference_as_percent_of_the_mean_size": 13.8, "mean_absolute_difference_in_changes_between_members_as_percent_of_their_mean_size": 20.3}, "RPBE against rev-vdW-DF2": {"on_each_member's_sign": {"agree": 2, "disagree": 0}, "on_each_pair's_order": {"agree": 1, "disagree": 0}, "mean_difference": -0.065, "mean_absolute_difference_as_percent_of_the_mean_size": 22.3, "mean_absolute_difference_in_changes_between_members_as_percent_of_their_mean_size": 32.8}}}, {"quantity": "the barrier, as the rise from the reactants to the highest of them, the top and the products, in eV", "methods_and_checks": ["Plane-wave PAW DFT. rev-vdW-DF2 made the structures and vibrations, from starts that learned potentials proposed, and r²SCAN+rVV10, optB88-vdW and RPBE are single points on those structures. optB88-vdW is close kin to rev-vdW-DF2, so their agreement shows little, and RPBE has no dispersion, so it binds large fragments too weakly. A star marks what is adsorbed. Each fragment is alone in its cell on a clean face, where a film that grows is crowded and rough. Energies are electronic, with no zero-point energy unless they say so. Against 15 barriers of small molecules on Ru, Rh, Ir and NiAl, derived from measurements (three are those of functionals that match molecular beams, one of them RPBE), the mean absolute error was 0.41 eV (46% of the mean size) in rev-vdW-DF2, 0.50 (55%) in r²SCAN+rVV10, 0.35 (39%) in optB88-vdW and 0.16 (18%) in RPBE. On average rev-vdW-DF2 put the 7 from the gas 0.56 eV (77%) too low, the 5 splittings on the surface 0.29 eV (31%) too low and the 3 recombinations 0.28 eV (22%) too high. In rev-vdW-DF2, 29 differences between them of over 0.2 eV (0.87 on average) were 58% off, and 86% had the right sign. So rev-vdW-DF2 missed our pass mark (0.2 eV and 25%, with differences under 50% off and 85% right in sign). RPBE met it. Trends between faces are barely tested. No measured case had a halogen, a precursor or a large ligand, or was on Mo or a silicide. In all 26 whole reactions that were checked against tabulated enthalpies (of metal halides, carbonyls and RuO₄), all four methods put the way from the gaseous precursor to the film too far uphill, by a mean 1.6 to 1.9 eV a molecule (47% to 57% of the mean size). Their spread doesn't show this error, and how it's shared among the steps is unknown."], "members": [{"member": "HfN(100)", "rev-vdW-DF2": 1.21, "r²SCAN+rVV10": 1.19, "optB88-vdW": 1.17, "RPBE": 1.49}, {"member": "HfSi(210)", "rev-vdW-DF2": 1.43, "r²SCAN+rVV10": 1.6, "optB88-vdW": 1.4, "RPBE": 1.26}], "agreement": {"margin": 0.05, "all methods but RPBE": {"on_each_member's_sign": {"agree": 2, "disagree": 0}, "on_each_pair's_order": {"agree": 1, "disagree": 0}}, "all methods": {"on_each_member's_sign": {"agree": 2, "disagree": 0}, "on_each_pair's_order": {"agree": 0, "disagree": 1}}, "r²SCAN+rVV10 against rev-vdW-DF2": {"on_each_member's_sign": {"agree": 2, "disagree": 0}, "on_each_pair's_order": {"agree": 1, "disagree": 0}, "mean_difference": 0.075, "mean_absolute_difference_as_percent_of_the_mean_size": 7.2, "mean_absolute_difference_in_changes_between_members_as_percent_of_their_mean_size": 86.4}, "optB88-vdW against rev-vdW-DF2": {"on_each_member's_sign": {"agree": 2, "disagree": 0}, "on_each_pair's_order": {"agree": 1, "disagree": 0}, "mean_difference": -0.035, "mean_absolute_difference_as_percent_of_the_mean_size": 2.7, "mean_absolute_difference_in_changes_between_members_as_percent_of_their_mean_size": 4.5}, "RPBE against rev-vdW-DF2": {"on_each_member's_sign": {"agree": 2, "disagree": 0}, "on_each_pair's_order": {"agree": 0, "disagree": 1}, "mean_difference": 0.055, "mean_absolute_difference_as_percent_of_the_mean_size": 17.0, "mean_absolute_difference_in_changes_between_members_as_percent_of_their_mean_size": 204.5}}}]}